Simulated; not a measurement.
{"formula": "Na6SnCl8", "space_group": "Fm-3m", "property": "lattice thermal conductivity", "of": {"temperature_K": 600}, "method": {"name": "the phonons' Boltzmann equation with three-phonon, four-phonon and isotope scattering, and wave-like tunnelling between branches, on forces from r²SCAN+rVV10", "program": "The DFT code, phono3py 4.13 and FourPhonon 1.3, with our own scripts for the force constants", "known_error": "In our tests near 300 K, some in PBEsol, crystals that were too anharmonic for this method or had imaginary modes came out at 0.3 to 4 times the measured value."}, "notes": ["The crystal is taken as perfectly ordered, and any mixing of its elements on one kind of site, as in a solid solution, would usually lower the conductivity, and greatly if their masses differ widely.", "An element's sites are numbered in the order in which the structure lists them.", "Wavevectors q are in the reciprocal axes of the conventional cell.", "The values leave out spin–orbit coupling.", "The remaining notes are on the crystal's structure and ground state.", "The gap of a halide in r²SCAN+rVV10 is typically 25 to 35% too narrow, by our tests."], "caution": "Some of these results are doubtful; see the notes after them.", "values": {"conductivity_W_per_m_K": null}, "structure": {"cell": {"a": 11.228}, "sites": [["Na", "24d", 0, 0.25, 0.25], ["Sn", "4a", 0, 0, 0], ["Cl", "8c", 0.25, 0.25, 0.25], ["Cl", "24e", 0.2509, 0, 0]], "relaxed_in": "r²SCAN+rVV10", "starting_structure": "a calculated one from the Alexandria database"}, "ground_state": {"method": "r²SCAN+rVV10", "program": "dft", "energy_above_hull_meV_per_atom": 28, "magnetic_order": "none"}, "notes_on_the_results": {"notes": ["The conductivity isn't settled, since in displacements as large as thermal motion's at 600 K the cubic forces are 44.9% of the harmonic ones, and we trust force constants of the lattice at rest only up to 30%. The fitted force constants give no imaginary phonon.", "Its phonons' widths are on average 15.2% of their frequencies, counting none as over 100%, where we trust this perturbation theory only up to 8%. Without four-phonon scattering, whose calculated rates are unsure once they are so high, the mean width would be 7.0%. The solution itself came to 0.84 W/(m K), as a mean over directions. That and the figures below may be far off, and count as no values. In our tests, crystals that were too anharmonic mostly came out at 0.4 to 0.9 times their measured conductivities, but CuI at 4 times. The force constants were fitted to the forces in 42 randomly displaced supercells, with Born charges found by perturbation theory with r²SCAN.", "The heat capacity is 1.74 MJ/(m³ K). In displacements as large as classical thermal motion's, the cubic forces are 45% of the harmonic ones. The strongest bonds set that figure, which says little of a loosely held atom. Over all the modes, most of which carry little heat, the phonons' widths are on average 15.2% of their frequencies, and would be 7.0% without four-phonon scattering. Four-phonon collisions make 24% of the scattering of those that carry the heat.", "Half of the heat is carried by phonons below 36 cm⁻¹, and nine tenths below 138, in a spectrum that reaches 254. Half is carried by free paths of over 5.0 nm, in modes that hold 0.93% of the heat capacity. Half is carried by phonons that are faster than 1.9 km/s, and half by those that live longer than 2.9 ps. These medians follow whichever modes still carry the heat, so more scattering can raise them.", "By frequency, in steps of 20 cm⁻¹ from zero, the shares of the heat are 20, 33, 14, 7, 7, 5, 4, 3 and 2%, with 4% above 180. By branch, counted from the lowest at each wavevector, the first 6 carry 28, 18, 19, 3, 4 and 3%, and the other 39 together 25%.", "These are the 8 modes with the largest shares of the heat on this mesh of 729 wavevectors, each with its number of equivalent wavevectors, its frequency, speed and lifetime, and their joint share: branch 3 at q = (1/9, 1/9, 1/9), ×8, 22 cm⁻¹, 3.7 km/s, 12 ps, 8.6%; branch 2 at q = (2/9, 0, 0), ×6, 13 cm⁻¹, 1.9 km/s, 40 ps, 5.8%; branch 1 at q = (2/9, 0, 0), ×6, 13 cm⁻¹, 1.9 km/s, 40 ps, 5.8%; branch 1 at q = (2/9, 2/9, 0), ×12, 19 cm⁻¹, 2.0 km/s, 20 ps, 4.8%; branch 1 at q = (4/9, 2/9, 0), ×24, 29 cm⁻¹, 1.8 km/s, 9.5 ps, 3.1%; branch 2 at q = (1/3, 1/9, 1/9), ×24, 25 cm⁻¹, 2.3 km/s, 3.9 ps, 2.4%; branch 1 at q = (1/3, 1/9, 1/9), ×24, 23 cm⁻¹, 2.0 km/s, 4.7 ps, 2.3%; branch 3 at q = (2/9, 2/9, 0), ×12, 36 cm⁻¹, 3.3 km/s, 3.1 ps, 2.2%. The modes nearest Γ also stand for the longer waves that the mesh misses, so their shares, and those of the lowest frequencies, depend on the mesh. The four-phonon rates are sampled at random, so the lifetime and share of a mode that is scattered mostly that way can be far off.", "It would be 23% higher without four-phonon scattering, the same with one isotope of each element, and the same by relaxation times. Tunnelling between modes gives 49% of it, or 0.41 W/(m K), which is left out of the shares of the heat above. Our own correction for the longest sound waves, which phono3py's mesh samples poorly, gives 6% of the conductivity. In grains of 100 nm, whose walls scatter every phonon, it is 0.78 W/(m K), or 93% as much. That includes 0.41 W/(m K) of tunnelling, which was calculated again with the walls' scattering added to the modes' widths. Of the heat in those grains, tunnelling aside, half is carried below 42 cm⁻¹ and nine tenths below 146, and the lowest three branches carry 60%. Tunnelling isn't calculated again for the mean values without four-phonon scattering and with one isotope of each element, but is held at 0.41 W/(m K).", "By the fitted force constants, the lowest optical mode at Γ is 59 cm⁻¹, with 50% of its kinetic energy on Cl (33% on Cl2 and 17% on Cl1), 34% on Sn and 16% on Na; and the lowest mode of the waves that double the cell, at L, is 43 cm⁻¹, moving the atoms mostly across the wavevector, with 53% of its kinetic energy on Sn and 44% on Cl (44% on Cl2). A mode can be low because its atoms are heavy, so these shares needn't show which atom is held most loosely.", "At 600 K its phonons are strongly damped. Heat then also shifts their frequencies, which is left out, and can change the value by a third or more.", "A separate calculation of its harmonic spectrum, by frozen waves, found no imaginary mode at its own wavevectors."]}, "run_times": {"this_property": ["Drawing of randomly displaced supercells: 2 s on 4 vCPUs (AMD EPYC).", "r²SCAN+rVV10 single point, 46 runs: from 7 s (60 atoms, 2 k-points) to 34 s (75 atoms, 2×2×2 k-mesh) on 16 vCPUs (Intel Xeon), summing to 10 min.", "r²SCAN DFPT permittivity and Born charges with their ground state (15 atoms, 3×3×3 k-mesh, further k-points of its own for the field's response): 36 s on 4 vCPUs (Intel Xeon).", "phono3py and FourPhonon, phonon Boltzmann transport with three-phonon scattering and randomly sampled four-phonon processes, after a fit of force constants to given forces (15 atoms, 729 three-phonon q-points): 97 s on 16 vCPUs (AMD EPYC).", "Together these used 3.3 vCPU-hours."]}}